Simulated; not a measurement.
{"formula": "La3Rh8Pt", "space_group": "R-3m", "property": "optical response and colour of a metal", "method": {"name": "r²SCAN", "program": "dft", "known_error": "In our tests on 21 metals, its reflectance near 633 nm missed the measured one by 4 percentage points in the median, but by 19 to 28 in copper, TiN and AuAl₂, and in an earlier test by 38 in VN."}, "notes": ["The spectrum is that of independent particles, without local fields or spin–orbit coupling. The free electrons' damping isn't calculated, but taken as 0.1 eV. The transitions between bands are smeared by 0.1 eV, and their lifetimes, which would smooth peaks and dips, are left out.", "A reflectance is a flat surface's at normal incidence, and the colour is that of its mirror reflection in daylight. They and ε are means over polarisations. The film is free-standing and has that mean ε, and the sunlight is AM1.5G. The sphere is far smaller than the wavelength, and a value for a range is a mean over photon energy.", "r²SCAN misplaces the f levels of La, so the transitions from or to them are unreliable.", "The lowest plasmon is taken as the first energy at which ε₁ rises through zero with an ε₂ under 2, or under 5 if that zero is sharp. The strongest peak of energy loss can lie far higher. Over 8 eV ε₁ often grazes zero, so the plasmon can be many eV wide, and another zero could have counted. Its energy hasn't been tested against measurement."], "values": {"unscreened_plasma_energy_of_free_electrons_eV": 3.62, "least_unscreened_plasma_energy_over_polarisations_eV": 3.03, "polarisation_of_plasmon_and_onset": "across c", "lowest_plasmon_eV": 10.51, "interband_onset_eV": null, "reflectance_percent": {"450 nm": 57, "550 nm": 62, "633 nm": 66, "650 nm": 67}, "permittivity_at_633_nm": {"ε1": -11, "ε2": 28}, "interband_ε2": {"0.5 eV": 73, "0.75 eV": 49, "1 eV": 47, "1.25 eV": 46, "1.5 eV": 46, "2 eV": 27, "3 eV": 16, "5 eV": 8.5}, "plasmonic_quality_−ε1/ε2_at_633_nm": 0.38, "colour_CIELAB": {"L*": 83, "a*": 1, "b*": 5, "C*": 5}, "sunlight_absorbed_by_an_opaque_piece_percent": 35, "daylight_through_a_10_nm_film_percent": 18, "width_of_hyperbolic_range_eV": 0.0, "absorption_of_a_small_sphere_in_water_um2_per_um3": {"400 to 700 nm": 13, "700 to 1350 nm": 3.2}, "mean_interband_ε2_from_800_to_2500_nm": 50}, "structure": {"cell": {"a": 5.336, "c": 26.588}, "sites": [["La", "3a", 0, 0, 0], ["La", "6c", 0, 0, 0.1371], ["Rh", "6c", 0, 0, 0.3322], ["Rh", "18h", 0.1667, 0.8333, 0.2527], ["Pt", "3b", 0, 0, 0.5]], "relaxed_in": "r²SCAN", "starting_structure": "a calculated one from the Open Quantum Materials Database"}, "ground_state": {"method": "r²SCAN", "program": "dft", "energy_above_hull_meV_per_atom": 0, "magnetic_order": "none"}, "notes_on_the_results": {"notes": ["The free electrons' plasma energy is 3.62 eV (3.9 across c and 3.0 along c). The plasmon is given for light polarised across c, where the crystal conducts best. With the transitions between bands, the lowest plasmon lies at 10.51 eV, where that polarisation's ε₁ rises through zero and ε₂, with the free electrons' part, is 1.2.", "For light polarised across c, the ε₂ of the transitions between bands is already over 1 at 0.3 eV, the lowest energy that is looked at, so no onset is given. A clear window, in which it stays under 1 just above the plasmon, is looked for only where the plasmon lies under 5 eV.", "At 633 nm, depending on the polarisation, it reflects 63% across c and 72% along c, a contrast of 9 points.", "The absorption of a small sphere of it in water has no strong, clear peak between 0.5 and 5 eV, but rises to 64 μm² per μm³ by 5 eV. The sphere's plasmon needs ε₁ near −3.5 and a small ε₂.", "From 0.75 eV to 1.49 eV, ε₁ is negative for one polarisation and positive for another. But to count as hyperbolic it has to be larger in size than ε₂ in both, and no such range is 0.05 eV wide. Within that stretch it comes nearest at 0.79 eV, where ε is −10 + 56i across c and 7.4 + 40i along c."]}, "run_times": {"this_property": ["r²SCAN single point with independent-particle optics (12 atoms, 256 k-points, 241 bands, k·p interpolation between the k-points): 2.3 min on 4 vCPUs (AMD EPYC)."]}}